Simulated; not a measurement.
{"material": "amorphous Hf₄₄Al₂₉Si₁₇Zr₁₀ oxynitride with 19% N", "nominal_atomic_percent": {"Al": 10.76, "Hf": 16.33, "N": 11.95, "O": 50.93, "Si": 6.31, "Zr": 3.71}, "how_its_cells_were_made": "The learned potential PET-MAD-S 1.6 cooled 6 melts of about 99 atoms (starting temperature 4000 to 4500 K) at 89 to 99 K/ps, with its pressure corrected to DFT's, to 45% of their starting temperature, and then to 300 K in a few ps. VASP, in r²SCAN+rVV10 without spin, then relaxed each glass's atoms and volume at 0 K. Springs kept the hot anions from pairing. So fast a quench leaves more disorder than a real glass has, and the composition may really crystallise or unmix.", "cell": "Number 4 of 6. One cell's values scatter about the glass's.", "atoms_in_the_cell": {"Al": 12, "Hf": 16, "N": 12, "O": 52, "Si": 6, "Zr": 4}, "structure": {"method": "A learned potential's quench, last relaxed in r²SCAN+rVV10 by our DFT code.", "cubic_cell_side_angstrom": 10.818, "positions_angstrom": {"Al": [[10.32, 1.28, 1.65], [6.03, 6.15, 9.17], [3.89, 7.51, 8.16], [4.8, 7.32, 3.32], [1.18, 9.67, 0.62], [3.63, 5.08, 5.77], [3.02, 2.31, 6.59], [7.01, 10.49, 4.93], [1.28, 3.37, 0.16], [6.89, 8.29, 6.82], [6.94, 5.32, 6.15], [1.03, 8.31, 8.84]], "Hf": [[2.47, 7.99, 5.39], [4.61, 9.21, 0.46], [4.09, 10.71, 4.12], [1.71, 4.98, 8.23], [7.51, 10.62, 10.19], [3.03, 1.3, 1.38], [9.41, 4.54, 7.84], [6.64, 1.09, 1.95], [2.88, 6.59, 0.33], [1.44, 10.43, 6.99], [10.61, 6.59, 2.76], [1.15, 0.79, 3.95], [6.39, 3.07, 8.75], [2.93, 4.62, 2.94], [5.78, 2.87, 4.57], [8.64, 2.97, 10.69]], "N": [[7.63, 4.43, 0.87], [5.97, 0.73, 3.88], [1.06, 0.32, 1.78], [9.27, 6.71, 1.18], [2.05, 10.11, 4.99], [0.91, 8.46, 6.98], [1.23, 10.12, 9.49], [2.92, 0.91, 7.89], [6.76, 2.02, 10.54], [8.69, 8.87, 6.78], [10.44, 0.55, 7.06], [0.43, 3.33, 8.15]], "O": [[2.16, 3.2, 1.7], [7.37, 9.16, 3.91], [6.98, 4.95, 7.94], [9.35, 4.94, 9.88], [5.35, 4.52, 9.81], [4.39, 7.65, 1.67], [3.62, 6.29, 4.19], [10.17, 1.69, 3.39], [3.16, 3.94, 7.28], [8.08, 0.14, 8.36], [6.36, 10.12, 1.07], [5.76, 9.78, 9.41], [6.82, 7.07, 5.49], [10.61, 7.67, 9.83], [2.29, 7.04, 9.05], [9.1, 7.25, 4.1], [8.24, 0.58, 5.71], [3.94, 10.38, 2.13], [5.61, 1.7, 7.68], [10.53, 2.75, 0.65], [8.41, 2.9, 8.65], [0.13, 5.94, 7.49], [4.25, 8.69, 4.38], [2.55, 8.6, 0.44], [2.87, 1.45, 3.44], [6.03, 9.82, 6.32], [4.26, 1.66, 5.53], [2.59, 4.04, 4.78], [5.3, 4.6, 5.8], [3.54, 9.09, 7.4], [4.91, 3.91, 3.15], [7.35, 6.7, 10.13], [3.63, 0.11, 10.44], [8.67, 0.99, 1.02], [6.47, 6.8, 3.07], [4.56, 7.2, 9.89], [8.75, 5.78, 6.38], [10.12, 4.75, 3.31], [7.41, 2.69, 3.01], [3.15, 6.49, 6.77], [9.82, 3.14, 6.05], [0.04, 8.6, 1.47], [4.91, 2.05, 1.46], [1.67, 6.07, 2.02], [1.38, 1.89, 5.89], [8.78, 9.26, 10.74], [5.72, 7.31, 7.78], [4.05, 5.19, 1.2], [2.07, 1.93, 10.33], [7.46, 3.83, 5.26], [1.83, 4.85, 10.25], [0.8, 7.28, 4.55]], "Si": [[0.05, 2.22, 6.91], [8.36, 5.77, 0.15], [9.78, 8.08, 0.33], [7.5, 7.57, 4.03], [8.89, 10.61, 7.0], [2.37, 0.57, 9.46]], "Zr": [[9.07, 3.32, 4.12], [4.9, 10.68, 7.83], [5.65, 3.95, 1.02], [10.07, 7.39, 6.13]]}}, "density": {"method": "The volume that VASP's r²SCAN+rVV10 gave after the learned potential's quench.", "known_error": "It was 4% from the measured density (root mean square) in 45 oxide glasses and dense films.", "g_per_cm3": 6.18}, "thermal_conductivity": {"method": "Calculated by the harmonic theory of Allen and Feldman, in r²SCAN+rVV10 without spin, by our plane-wave PAW DFT code. That relaxed the cell's atoms again at its volume, to 0.003 eV/Å, and found its force constants by perturbation theory, at 500 eV and Γ. They were interpolated to 4×4×4 wavevectors, with the long-ranged forces of the Born charges. A mode's diffusivity sums its couplings to the others by the heat flux, and we gave that sum's delta function a Gaussian's standard deviation of 1.3 meV, which is four spacings of the lower half of the modes. The modes have Bose–Einstein statistics, and the structure is frozen at every temperature. Anharmonicity, the long free paths of sound waves, any electrons' heat and a film's interfaces are left out.", "known_error": "It usually reads low, and it failed its check on films. For about 55 bulk oxide glasses at room temperature, it gave a median 0.8 of the measured value, and 0.65 to 1.1 for eight in ten. About a quarter of those were measured as diffusivities, which we multiplied by our own heat capacities. For 19 oxide and nitride films the median was 0.8 too, but that range was 0.5 to 1.6, and it predicted the changes between one laboratory's films no better than assuming none. In–Zn and In–Ga–Zn oxides read 0.45 to 0.75, and no oxide of Hf or Zr could be checked. Other temperatures are nearly unchecked, and the cold values can be much lower still, as Si₃N₄'s was at 100 K.", "at_300_k_w_per_m_k": 0.782, "along_x_y_and_z_at_300_k_w_per_m_k": [0.793, 0.81, 0.743], "by_temperature_w_per_m_k": {"100 K": 0.366, "150 K": 0.516, "200 K": 0.631, "250 K": 0.717, "300 K": 0.782, "400 K": 0.865, "500 K": 0.914, "600 K": 0.944}}, "dielectric_response": {"method": "Perturbation theory in r²SCAN+rVV10 by our DFT code, on a shifted 2×2×2 mesh, with the ions' part from the harmonic modes at Γ. One soft mode can dominate that part in a cell.", "known_error": "These weren't themselves checked against measurements. In 356 oxide cells both constants were a median 2% above those of a method in VASP, whose static constant erred by about 25% against measured oxides. That one was 1.6 to 1.8 times too high for five of nine films with much La or Zr, and only 0.4 to 0.6 of the four highest measured constants, those of Nb₂O₅, SrTa₂O₆, LaLuO₃ and a bismuth borate.", "electronic_dielectric_constant": 3.95, "static_dielectric_constant": 13.9, "mean_born_charges_e": {"Al": 2.94, "Hf": 4.6, "N": -2.65, "O": -2.24, "Si": 3.34, "Zr": 4.86}}, "run_times": ["r²SCAN+rVV10 relaxation, perturbation theory with a field and Allen–Feldman sums in our DFT code (102 atoms): 706 s on 16 vCPUs (AMD EPYC)."]}